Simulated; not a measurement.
{"formula": "FeHfCl6", "space_group": "C2/c", "property": "one free layer's structure and bands, and the energy to peel it off the crystal", "method": {"name": "r²SCAN+U+rVV10 (U = 2.5 eV on Fe), with HSE06 for the gap that is marked so", "program": "dft", "known_error": "Layers with moments or a Hubbard U are all but untested against measurement, and in our tests of r²SCAN+rVV10 on others its exfoliation energies lay within the wide scatter of measurements for three crystals and 35% under the one measurement for a fourth, the gaps of 11 monolayers were on average a fifth narrower than tunnelling spectra give on a substrate (which itself narrows them), and the ionisation energies of three dichalcogenides were within 0.15 eV of the usual values on a substrate, so that with the narrow gaps their affinities came out 0.4 to 0.6 eV too large, while wide-gap BN's ionisation energy was 1.5 eV too small. Those tests were all without HSE06."}, "notes": ["Those differ slightly, which adds to the error of any difference between the runs, and can by itself fail a check.", "The layer's gap and levels depend on the Hubbard U, and on the program: in our tests on three such layers, two programs' gaps differed by 0.03 to 0.5 eV.", "The layer's other figures leave out spin–orbit coupling.", "The free layer keeps the order of spins that it has within the crystal, though the crystal as a whole is antiferromagnetic, and no other was tried.", "The shortest contact between the crystal's layers is Cl–Cl.", "The layer was relaxed with about 14 Å of vacuum between its images, keeping its symmetry, and wasn't tested for distortions or unstable vibrations. Its cell is converged to about 0.3% by its stress, with any steps made between relaxations in fixed cells.", "The space group and the ground state are the bulk crystal's, as are the sizes of the errors in the later notes, though their warnings about the method hold for the layer too.", "The remaining notes are on the crystal's structure and ground state.", "The crystal's structure is within 0.1 Å of space group P-31c.", "In our tests on five chlorides and bromides, the gap in r²SCAN with a U was up to 1.5 eV too narrow.", "r²SCAN+U+rVV10 can choose the wrong magnetic order, or give one to a crystal that really has none.", "With a U, an order of the d orbitals can distort a crystal far more than it really does."], "caution": "Some of these results are doubtful; see the notes after them.", "structure": {"free_layer": {"layer_group_in_its_standard_setting": "c211", "cell": {"a": 6.276, "b": 6.276, "gamma": 120.01}, "columns": ["element", "x", "y", "height_Å", "moment_within_its_sphere_μB"], "atoms": [["Fe", 0.0023, 0.9977, 0.0, 3.61], ["Hf", 0.338, 0.662, 0.0, 0.0], ["Cl", 0.6621, 0.6827, -1.437, 0.03], ["Cl", 0.0223, 0.3326, -1.399, 0.03], ["Cl", 0.3145, 0.9732, -1.399, 0.04], ["Cl", 0.0268, 0.6855, 1.399, 0.04], ["Cl", 0.6674, 0.9777, 1.399, 0.03], ["Cl", 0.3173, 0.3379, 1.437, 0.03]], "relaxed_in": "r²SCAN+U+rVV10 (U = 2.5 eV on Fe)"}, "bulk_crystal": {"cell": {"a": 6.262, "b": 10.839, "c": 11.688, "beta": 90.21}, "sites": [["Fe", "4e", 0, 0.0005, 0.25], ["Hf", "4e", 0, 0.3363, 0.25], ["Cl", "8f", 0.1467, 0.1691, 0.3695], ["Cl", "8f", 0.1721, 0.4893, 0.3724], ["Cl", "8f", 0.1773, 0.1581, 0.8695]], "relaxed_in": "r²SCAN+U+rVV10 (U = 2.5 eV on Fe)", "starting_structure": "a measured one from the Crystallography Open Database"}}, "values": {"exfoliation_energy_meV_per_Å2": 11.8, "exfoliation_energy_meV_per_atom": 50, "layer_band_gap_eV": 3.06, "layer_gap_is_direct": null, "layer_least_direct_gap_within_one_spin_eV": 3.07, "layer_least_direct_gap_at": "a point 0.8 of the way from Γ to K", "layer_band_gap_hse06_eV": 3.63, "layer_band_gap_with_spin_orbit_eV": 3.05, "layer_ionisation_energy_eV": 7.18, "layer_electron_affinity_eV": 4.12, "layer_magnetic_order": "ferromagnetic", "layer_net_moment_μB_per_formula_unit": 4.0, "layer_thickness_between_outermost_nuclei_Å": 2.87, "layer_strain_when_freed_percent": {"least": 0.2, "greatest": 0.3}, "layer_spacing_in_the_crystal_Å": 5.84, "shortest_contact_between_layers_Å": 3.65}, "ground_state": {"method": "r²SCAN+U+rVV10", "program": "dft", "energy_above_hull_meV_per_atom": 0, "magnetic_order": "antiferromagnetic", "kind_of_order_is_decided_in_this_method": false}, "notes_on_the_results": {"notes": ["The layer's gap comes out indirect, with its valence top at a point 0.7 of the way from Γ to K and its conduction bottom at a point 0.9 of the way from Γ to K, but by under 0.1 eV, too little for the method to settle.", "In HSE06, by the DFT code, at the same positions and without spin–orbit coupling, the layer's gap is 3.63 eV. The crystal's gap in HSE06 is 3.60 eV.", "In the DFT code's r²SCAN+U+rVV10, the layer's gap is 3.05 eV with spin–orbit coupling and 3.06 eV without. The run with the coupling was started with the spins along the layer's normal.", "Its electrons with a Hubbard U keep the orbitals that they fill in the crystal.", "The remaining notes are on the crystal's structure and ground state.", "The crystal's relaxation began in space group P-31c with 16 atoms in the primitive cell, and didn't keep that symmetry.", "The magnetic order is undecided, since the lowest states are too close to rank with confidence."]}, "run_times": {"this_property": ["r²SCAN+U+rVV10 single point, 6 runs (16 atoms, 48 k-points, spin-polarised): 20 to 62 s each on 16 vCPUs, summing to 5.0 min.", "r²SCAN+U+rVV10 single point, 2 runs (8 atoms, 16 k-points, spin-polarised, cell with vacuum): 53 to 54 s each on 4 vCPUs (AMD EPYC).", "r²SCAN+U+rVV10 relaxation in a fixed cell, 4 runs (8 atoms, 16 k-points, spin-polarised, cell with vacuum): from 22 s (4 steps) to 33 s (5 steps) on 16 vCPUs (AMD EPYC), summing to 1.8 min.", "r²SCAN+U+rVV10 single point with band energies, 7 runs (8 atoms, spin-polarised, cell with vacuum): from 15 s (16 k-points, bands at 11 k-points) to 31 s (16 k-points, bands at 34 k-points) on 16 vCPUs (AMD EPYC), summing to 2.8 min.", "HSE06 single point with band energies, 2 runs (bands at 3 k-points, spin-polarised): 70 s (8 atoms, 9 k-points, cell with vacuum) and 2.0 min (16 atoms, 18 k-points) on 16 vCPUs (AMD EPYC).", "PBEsol+U single point, 2 runs (16 atoms, 12 k-points, spin-polarised): 15 to 32 s each on 4 vCPUs.", "PBEsol+U search for the lowest filling of the orbitals (16 atoms, 12 k-points, spin-polarised, light settings): 7.8 min on 4 vCPUs (Intel Xeon).", "HSE06 single point with band energies (16 atoms, 18 k-points, bands at 3 k-points, spin-polarised): 9.5 min on 16 vCPUs (AMD EPYC).", "r²SCAN+U+rVV10+SOC single point with band energies (8 atoms, 12 k-points, bands at 17 k-points, cell with vacuum): 76 s on 16 vCPUs (AMD EPYC).", "Together these used 7.0 vCPU-hours."]}}